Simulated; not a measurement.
{"formula": "CdIn2SiAs4", "space_group": "I-42m", "property": "shifts of the vibrations at Γ with pressure", "method": {"name": "harmonic modes at Γ, from force constants by displacements in r²SCAN+rVV10, in cells with 2% less and more volume, with the shape and atoms relaxed", "program": "The DFT code, with our own scripts for the modes and their slopes", "known_error": "In our tests on 14 insulators without moments, half of 62 measured slopes, all under 10 cm⁻¹ per GPa, were met within 0.4, and nine in ten within 1.1."}, "notes": ["A Grüneisen parameter is −d ln ν/d ln V, and a slope is that times the frequency over the bulk modulus, both at zero pressure and 0 K.", "Under 50 cm⁻¹ neither a Grüneisen parameter nor a slope counts as a value, since a small error in the forces can change them much.", "In our tests, two codes' Grüneisen parameters differed by up to 0.15 for lines above 170 cm⁻¹, and mostly by up to 0.4 for those from 90 to 150, and none under 90 was compared. For a line near 90 cm⁻¹ that pressure softens fast, they were −5.9 and −4.4.", "Polar modes are taken at their transverse frequencies."], "caution": "The crystal's structure or ground state is in some doubt; see the notes after the results.", "structure": {"cell": {"a": 5.989, "c": 11.529}, "sites": [["Cd", "2a", 0, 0, 0], ["In", "4d", 0, 0.5, 0.25], ["Si", "2b", 0, 0, 0.5], ["As", "8i", 0.2292, 0.2292, 0.3838]], "relaxed_in": "r²SCAN+rVV10", "starting_structure": "a calculated one from the Alexandria database"}, "values": {"highest_mode_slope_cm-1_per_GPa": 7.9, "highest_mode_gruneisen_parameter": 1.36, "least_gruneisen_parameter_of_modes_from_50_cm-1": -0.3, "modes": [{"frequency_cm-1": 50, "symmetry": "E", "allowed_in": "Raman and infrared", "gruneisen_parameter": null, "slope_cm-1_per_GPa": null, "kinetic_energy_and_motion": "Cd 39%, As 32%, In 29%"}, {"frequency_cm-1": 66, "symmetry": "B1", "allowed_in": "Raman", "gruneisen_parameter": -0.3, "slope_cm-1_per_GPa": -0.3, "kinetic_energy_and_motion": "In 76%, As 24%"}, {"frequency_cm-1": 77, "symmetry": "B2", "allowed_in": "Raman and infrared", "gruneisen_parameter": 0.0, "slope_cm-1_per_GPa": 0.0, "kinetic_energy_and_motion": "Cd 65%, As 22%"}, {"frequency_cm-1": 93, "symmetry": "E", "allowed_in": "Raman and infrared", "gruneisen_parameter": -0.2, "slope_cm-1_per_GPa": -0.2, "kinetic_energy_and_motion": "In 58%, As 36%"}, {"frequency_cm-1": 162, "symmetry": "E", "allowed_in": "Raman and infrared", "gruneisen_parameter": 1.5, "slope_cm-1_per_GPa": 3.8, "kinetic_energy_and_motion": "Cd 37%, As 34%, In 22%"}, {"frequency_cm-1": 184, "symmetry": "A1", "allowed_in": "Raman", "gruneisen_parameter": 1.17, "slope_cm-1_per_GPa": 3.3, "kinetic_energy_and_motion": "As 100%"}, {"frequency_cm-1": 186, "symmetry": "A2", "allowed_in": "neither Raman nor infrared", "gruneisen_parameter": 1.33, "slope_cm-1_per_GPa": 3.8, "kinetic_energy_and_motion": "As 100%"}, {"frequency_cm-1": 197, "symmetry": "B2", "allowed_in": "Raman and infrared", "gruneisen_parameter": 1.1, "slope_cm-1_per_GPa": 3.3, "kinetic_energy_and_motion": "In 50%, As 39%"}, {"frequency_cm-1": 201, "symmetry": "B2", "allowed_in": "Raman and infrared", "gruneisen_parameter": 1.18, "slope_cm-1_per_GPa": 3.7, "kinetic_energy_and_motion": "As 77%"}, {"frequency_cm-1": 205, "symmetry": "E", "allowed_in": "Raman and infrared", "gruneisen_parameter": 1.56, "slope_cm-1_per_GPa": 4.9, "kinetic_energy_and_motion": "As 65%, In 27%"}, {"frequency_cm-1": 216, "symmetry": "A1", "allowed_in": "Raman", "gruneisen_parameter": 1.38, "slope_cm-1_per_GPa": 4.6, "kinetic_energy_and_motion": "As 100%"}, {"frequency_cm-1": 222, "symmetry": "E", "allowed_in": "Raman and infrared", "gruneisen_parameter": 1.38, "slope_cm-1_per_GPa": 4.7, "kinetic_energy_and_motion": "As 69%, In 31%"}, {"frequency_cm-1": 238, "symmetry": "B1", "allowed_in": "Raman", "gruneisen_parameter": 1.42, "slope_cm-1_per_GPa": 5.2, "kinetic_energy_and_motion": "As 76%, In 24%"}, {"frequency_cm-1": 374, "symmetry": "B2", "allowed_in": "Raman and infrared", "gruneisen_parameter": 1.3, "slope_cm-1_per_GPa": 7.5, "kinetic_energy_and_motion": "Si 82%, As 18%; stretches Si–As"}, {"frequency_cm-1": 377, "symmetry": "E", "allowed_in": "Raman and infrared", "gruneisen_parameter": 1.36, "slope_cm-1_per_GPa": 7.9, "kinetic_energy_and_motion": "Si 81%, As 19%; stretches Si–As"}], "bulk_modulus_GPa": 65, "percent_change_of_axes_for_1_percent_of_volume": {"a": 0.32, "c": 0.36}}, "ground_state": {"method": "r²SCAN+rVV10", "program": "dft", "energy_above_hull_meV_per_atom": 4, "magnetic_order": "none"}, "notes_on_the_results": {"notes": ["A separate calculation of its harmonic spectrum, by frozen waves, found no imaginary mode at its own wavevectors.", "The remaining notes are on the crystal's structure and ground state.", "At its size, the gap in r²SCAN+rVV10 is typically 20 to 40% too narrow, by our tests, and can be under half the real one."]}, "run_times": {"this_property": ["r²SCAN+rVV10 relaxation in a fixed cell, 5 runs (8 atoms, 200 k-points): from 8 s (1 step) to 12 s (3 steps) on 16 vCPUs (AMD EPYC), summing to 48 s.", "r²SCAN+rVV10 finite-difference Γ-point phonons with their ground state, 4 runs (8 atoms): from 71 s (200 k-points) to 4.5 min (800 k-points) on 16 vCPUs (AMD EPYC), summing to 14 min.", "Together these used 3.9 vCPU-hours."]}}